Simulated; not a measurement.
{"material": "P4/mmm MnAl(001) on P-4m2 HgCdTe₂(001) [zincblende (100)]", "family": "metals on semiconductors and insulators", "design": {"substrate": "HgCdTe2", "film": "MnAl", "fit": 1}, "method": "One abrupt interface between two stoichiometric slabs in vacuum, at 0 K, with the film strained to the substrate. Indices are on the axes of each space group's standard setting. Each crystal was relaxed beforehand in r²SCAN+rVV10 in VASP. The learned potential PET-MAD ranked its faces and endings, and with D3 chose the arrangement, and but for magnetic metals and some other magnets set the film's thinning and inner displacements and each slab's far face, which DFT holds as they are. r²SCAN+rVV10 in our DFT code (PAW, 480 eV, dipole correction) relaxed up to 6 Å on each side of the interface, and the same atoms of each slab alone, for up to three pairs of endings. The values are those of the pair with the highest work of separation less the cost of its two cuts, which is the potential's less what the bare slabs gain in DFT. Band edges are those of the unstrained bulk crystals in HSE06, plus any spin–orbit shift from r²SCAN in VASP, lined up by the atoms' potentials in each slab's middle, and followed to the interface along any field there.", "check_against_measurements": {"summary": "The barriers were compared with published measurements on 249 pairs, whatever face was measured and with a pair's two barriers related by its measured gap, and were 0.45 eV off for electrons and 0.53 for holes (root mean square), with the largest misses on wide gaps. Their differences between two substrates under one metal beat predicting none, though for electrons only narrowly without the gaps of over 5 eV, but those between two metals on one substrate didn't: they were 0.44 eV off against 0.38, though 70% of those measured at 0.2 eV or more had the right sign. The works were compared with those of 62 pairs, mostly from liquid drops on ceramics or glass and then raised by 28% (the median by which the solid metals' calculated surface energies exceed their liquids' measured surface tensions), and were 0.76 J/m² too high on average, most of all on nitrides, SiC and diamond, and their differences were worse than predicting none (1.04 against 0.54 J/m²). The dipole is unchecked. Where two metals' barriers were calculated to differ by 0.65 eV or more, the measured difference was typically a third of that, so a ranking of metals is the calculation's, and may not hold in real contacts. The 25 electron barriers that were calculated at 0.6 eV or less, with 1.5 eV or more for holes, were 0.5 eV too low on average. About a fifth of the library was added after this comparison: most of its magnets, ordered alloys and semimetals, every crystal of over 24 atoms, and those with Pr, Nd or a noble gas. Eleven electron barriers with those metals, seven of them Cr's, were then 0.77 eV off, or 0.43 without Cr on BN, which was 2.2 eV too low. Three more were stopped unfinished.", "properties": {"electron barrier": {"bar": "missed, with an error in a change of substrate of 0.63 eV, against a bar of 0.40 and 1.31 for predicting no change", "least_change_taken_as_resolved": "0.65 eV"}, "hole barrier": {"bar": "missed, with an error in a change of substrate of 0.80 eV, against a bar of 0.40 and 1.71 for predicting no change", "least_change_taken_as_resolved": "0.8 eV"}}, "failed": {"a barrier's change between two metals on one substrate": "an error of 0.44 eV, against a bar of 0.40 and 0.38 for predicting no change", "work of separation": "an error in a change of 1.04 J/m², against a bar of 0.45 and 0.54 for predicting no change"}}, "warnings": ["Spin–orbit coupling may close or invert HgCdTe₂'s gap, which these edges don't allow for, so they may be out by a few tenths of an eV.", "r²SCAN often makes a magnetic metal's moments too large, as it may MnAl's.", "Under this face, HgCdTe₂'s ordered cell has planes with unlike shares of Hg and Cd, where a random alloy's are alike. So its bare levels and the values belong to this ordering and ending, and needn't be the alloy's.", "HgCdTe₂ is a small ordered cell, which stands for a crystal whose mixed atoms are usually disordered. Its gap and band edges may differ from a random one's by a few tenths of an eV.", "Nothing tests how far the two crystals would react in time, or whether this interface could be grown. Other faces, endings or oxygen contents can give very different values."], "caution": "Some of these results are doubtful; see the notes after them.", "substrate": {"formula": "HgCdTe2", "space_group": "P-4m2", "lattice_lengths_A": [4.609, 4.609, 6.555], "face": "(001)", "cells_in_the_ending": 2, "outer_planes_before_relaxing": "Hg, Te₂ at 1.6 Å", "on_the_relaxed_bare_face": "each element's outermost atom lies at a depth of 0.0 Å for Hg, 0.1 Å for Te and 1.8 Å for Cd", "hse06_gap_eV": 0.43, "r2scan_rvv10_gap_without_spin_orbit_coupling_eV": 0.29, "spin_orbit_coupling_included": true, "bare_ionisation_energy_eV": 5.07, "bare_electron_affinity_eV": 4.64}, "film": {"formula": "MnAl", "space_group": "P4/mmm", "lattice_lengths_A": [2.79, 2.79, 3.52], "face": "(001)", "cells_in_the_ending": 1, "outer_planes_before_relaxing": "Mn, Al at 1.8 Å", "on_the_relaxed_bare_face": "each element's outermost atom lies at a depth of 0.0 Å for Mn and 1.7 Å for Al", "note": "The lattice lengths are the unstrained crystal's, and the bare levels the strained film's.", "bare_work_function_eV": 3.69}, "fit": "5 cells of MnAl(001) on 2 of HgCdTe₂(001), with [2-10] along [110], in 42.5 Å² and 72 atoms; the film is strained by +4.5% and +4.5% in the plane and −4.9% along its normal", "values": {"electron_barrier_eV": -0.51, "hole_barrier_eV": 0.94, "work_of_separation_J_per_m2": 1.59, "shortest_distance_across_A": 2.64, "interface_dipole_eV": -0.45}, "standard_errors": {"electron_barrier_eV": 0.51, "hole_barrier_eV": 0.51, "interface_dipole_eV": 0.51}, "definitions": {"electron_barrier_eV": "The substrate's conduction edge less the Fermi level.", "hole_barrier_eV": "The Fermi level less the substrate's valence edge.", "work_of_separation_J_per_m2": "The energy to part the interface into two relaxed slabs, with the film still strained.", "shortest_distance_across_A": "The shortest distance between an atom of the substrate and one of the film.", "interface_dipole_eV": "How far joining raises the film's levels against the substrate's, from where a common vacuum level puts them.", "standard_errors": "Rough allowances for tied endings, a field in a slab, charge in r²SCAN's bands or a semimetal's gap on the k-mesh. They aren't statistical, and leave out the method's own error."}, "search": ["the learned potential PET-MAD, with D3's dispersion, relaxed 32 placings of 2 pairs of endings, and has a work of separation of 2.69 J/m² for this one", "HgCdTe₂(001) is made neutral by a partly filled outer plane, and ends, before relaxing and in 2 cells of its face, in Hg, Te₂ at 1.6 Å", "MnAl ends, before relaxing and in one cell of its face, in Mn, Al at 1.8 Å", "HgCdTe₂'s indices are on its ordered cell's axes, and its (001) is the (100) face of its parent zincblende", "the potential has no spin, and was given Cr in place of Mn", "in the search, magnetic MnAl kept its bulk's structure throughout"], "other_endings": ["in the same DFT with MnAl ending in Al, Mn at 1.8 Å, which ranks 0.48 J/m² behind: electron barrier −0.53 eV, hole barrier 0.96 eV, dipole +0.07 eV and work of separation 1.08 J/m², with a bare work function of 4.18 eV for MnAl and Al–Hg nearest across (its joined cell's furthest atom, of Hg, moved 2.18 Å; less sure, for charge in r²SCAN's own bands, a negative barrier, a rearranged joined cell and a rearranged bare slab)"], "bonding": "shortest distance across 2.64 Å (Mn–Te, the film's atom first); contacts within 1.17 times their covalent radii and 0.7 Å of both atoms' shortest: Mn–Te 18.8 per nm² at 2.64–3.21 Å, Mn–Hg 4.7 per nm² at 2.73–2.75 Å, Mn–Cd 9.4 per nm² at 2.79–3.20 Å", "magnetism": ["bulk MnAl is antiferromagnetic, with 3.1 µB on Mn, which came lowest from 6 collinear starts in VASP's r²SCAN before it was relaxed, by 30 meV for each magnetic atom; longer and non-collinear orders weren't tried, and the real crystal's may differ", "in our DFT code's spheres, which differ from VASP's, its magnetic atoms nearest the interface have 3.5 to 3.6 µB on Mn, against 3.9 µB on Mn at the bare face; inside the slab they have 3.2 µB on Mn", "MnAl's cells are counted as magnetic ones, and its slab's moments needn't cancel", "with spins started as in the bulk, the joined cell has 1.1 µB, and its parts 5.6"], "moments_of_the_structures_atoms_bohr_magnetons": [-0.0, -0.0, -0.0, -0.0, -0.0, -0.0, -0.0, -0.0, -0.0, 0.0, 0.0, -0.0, -0.0, 0.0, 0.0, 0.0, -0.0, 0.0, 0.0, 0.0, 0.0, 0.0, 0.0, 0.0, 0.0, -0.01, -0.01, 0.01, -0.04, -0.05, -0.04, 0.01, 0.02, -3.28, 0.0, 3.19, 0.0, -3.19, -0.04, 3.53, 0.02, -3.28, 0.0, 3.19, 0.0, -3.18, -0.02, 3.65, 0.02, -3.28, 0.0, 3.19, -0.0, -3.19, -0.03, 3.61, 0.02, -3.28, 0.0, 3.19, 0.0, -3.19, -0.02, 3.63, 0.02, -3.28, 0.0, 3.19, 0.0, -3.17, -0.02, 3.48], "structure": {"cell_A": [[4.609, 4.609, 0.0], [-4.609, 4.609, 0.0], [0.0, 0.0, 50.4]], "symbols": "Hg Te Te Cd Cd Te Te Hg Hg Te Te Cd Cd Te Te Hg Hg Te Te Cd Cd Te Te Hg Hg Te Te Cd Cd Te Te Hg Al Mn Al Mn Al Mn Al Mn Al Mn Al Mn Al Mn Al Mn Al Mn Al Mn Al Mn Al Mn Al Mn Al Mn Al Mn Al Mn Al Mn Al Mn Al Mn Al Mn", "substrate_atoms": 32, "positions_from_the_learned_potential_A": [[0.0, 0.0, 6.92], [0.0, 6.58, 7.03], [-0.0, 2.63, 7.04], [-2.3, 6.91, 8.73], [2.3, 6.9, 8.74], [2.32, 4.6, 10.37], [-2.32, 4.6, 10.37], [0.0, 0.0, 12.01], [0.0, 4.61, 12.01], [-0.0, 6.91, 13.66], [0.0, 2.3, 13.66], [-2.3, 6.91, 15.29], [2.3, 6.91, 15.29], [2.3, 4.61, 16.92], [-2.3, 4.61, 16.92], [0.0, 0.0, 18.57], [0.0, 4.61, 18.57], [-0.0, 6.91, 20.22], [0.0, 2.3, 20.22], [-2.3, 6.91, 21.85], [2.3, 6.91, 21.85], [2.3, 4.61, 23.48], [-2.3, 4.61, 23.48], [0.0, 0.0, 25.12], [0.0, 4.61, 25.12], [0.37, 6.9, 26.79], [-0.28, 2.31, 26.85], [-2.25, 6.89, 27.5], [-0.77, 2.26, 29.7], [2.85, 3.82, 30.07], [-2.6, 5.27, 30.04], [0.87, 6.5, 29.58], [2.88, 3.67, 43.48], [1.96, 5.51, 41.8], [2.88, 3.67, 40.13], [1.96, 5.51, 38.45], [2.88, 3.67, 36.78], [1.96, 5.51, 35.11], [2.88, 3.67, 33.43], [1.96, 5.51, 31.76], [1.04, 7.35, 43.48], [-4.49, 4.59, 41.8], [1.04, 7.35, 40.13], [-4.49, 4.59, 38.45], [1.04, 7.35, 36.78], [-4.49, 4.59, 35.11], [1.04, 7.35, 33.43], [-4.49, 4.59, 31.76], [-2.65, 5.51, 43.48], [1.04, 2.74, 41.8], [-2.65, 5.51, 40.13], [1.04, 2.74, 38.45], [-2.65, 5.51, 36.78], [1.04, 2.74, 35.11], [-2.65, 5.51, 33.43], [1.04, 2.74, 31.76], [0.12, 4.59, 43.48], [-0.8, 6.43, 41.8], [0.12, 4.59, 40.13], [-0.8, 6.43, 38.45], [0.12, 4.59, 36.78], [-0.8, 6.43, 35.11], [0.12, 4.59, 33.43], [-0.8, 6.43, 31.76], [-0.8, 1.82, 43.48], [-1.73, 3.67, 41.8], [-0.8, 1.82, 40.13], [-1.73, 3.67, 38.45], [-0.8, 1.82, 36.78], [-1.73, 3.67, 35.11], [-0.8, 1.82, 33.43], [-1.73, 3.67, 31.76]], "relaxed_positions_A": [[0.0, 0.0, 6.92], [0.0, 6.58, 7.03], [-0.0, 2.63, 7.04], [-2.3, 6.91, 8.73], [2.3, 6.9, 8.74], [2.32, 4.6, 10.37], [-2.32, 4.6, 10.37], [0.0, 0.0, 12.01], [0.0, 4.61, 12.01], [0.0, 6.91, 13.66], [0.0, 2.3, 13.66], [-2.3, 6.91, 15.29], [2.3, 6.91, 15.29], [2.3, 4.61, 16.92], [-2.3, 4.61, 16.92], [0.0, 0.0, 18.57], [0.0, 4.61, 18.57], [0.0, 6.91, 20.22], [0.0, 2.3, 20.22], [-2.3, 6.91, 21.85], [2.3, 6.91, 21.85], [2.3, 4.61, 23.48], [-2.3, 4.61, 23.48], [0.0, 0.0, 25.12], [0.0, 4.61, 25.12], [0.39, 6.89, 26.75], [-0.28, 2.31, 26.84], [-2.24, 6.88, 27.5], [-0.7, 2.27, 29.76], [2.79, 3.92, 29.98], [-2.51, 5.07, 29.89], [0.83, 6.56, 29.66], [2.9, 3.69, 43.63], [1.98, 5.54, 41.96], [2.9, 3.69, 40.28], [1.98, 5.54, 38.61], [2.9, 3.69, 36.93], [1.98, 5.54, 35.26], [2.92, 3.7, 33.6], [1.97, 5.58, 31.94], [1.06, 7.38, 43.63], [-4.47, 4.62, 41.96], [1.06, 7.38, 40.28], [-4.47, 4.62, 38.61], [1.06, 7.38, 36.93], [-4.47, 4.61, 35.26], [1.03, 7.38, 33.58], [-4.47, 4.64, 31.84], [-2.63, 5.54, 43.63], [1.06, 2.77, 41.96], [-2.63, 5.54, 40.28], [1.06, 2.77, 38.61], [-2.63, 5.54, 36.93], [1.06, 2.78, 35.27], [-2.64, 5.54, 33.61], [1.08, 2.78, 31.87], [0.14, 4.62, 43.63], [-0.78, 6.46, 41.96], [0.14, 4.62, 40.28], [-0.78, 6.46, 38.61], [0.14, 4.62, 36.93], [-0.78, 6.46, 35.27], [0.14, 4.62, 33.59], [-0.84, 6.43, 31.84], [-0.78, 1.85, 43.63], [-1.71, 3.69, 41.96], [-0.78, 1.85, 40.28], [-1.71, 3.69, 38.61], [-0.78, 1.85, 36.93], [-1.71, 3.69, 35.25], [-0.76, 1.85, 33.59], [-1.67, 3.66, 31.97]], "largest_force_eV_per_A": 0.055}, "notes_on_the_results": {"known_limit": "Against measurements of liquid metals on crystals with a gap, this method's works of separation did worse than predicting no change. They are those of ideal, clean faces, and can be many times the measured ones, above all on diamond, SiC and nitrides. ", "warnings": ["HgCdTe₂'s bare levels, and so the dipole, are those of its partly filled plane, and may be far from a real surface's. So may the line-up, where the crystals hardly bond.", "The Fermi level has reached r²SCAN's own conduction band, whose carriers hold it back, so the barriers are less sure. The edges are read just behind the relaxed atoms.", "A negative barrier's size isn't reliable, since the edges were corrected after the charge had settled, and the k-mesh misses the band's extremum. It means that there is little or no barrier, and that the other is about the gap.", "The MnAl that is made as a ferromagnet has extra Mn (Fang et al., Sci. Rep. 8, 2525), which this crystal lacks.", "The joined cell has rearranged, moving an atom of Hg in HgCdTe₂ by 2.9 Å, and another search could end elsewhere.", "Alone, the slab of HgCdTe₂ has rearranged, moving an atom of Hg by 1.5 Å. Its bare levels are that slab's, and the work is measured against it."]}, "run_times": ["structure search with the learned potential PET-MAD and D3 (72 atoms): 129 s on 16 vCPUs (AMD EPYC).", "r²SCAN+rVV10 potentials and edges of a bulk crystal in our DFT code (4 atoms): 4 s on 16 vCPUs (AMD EPYC).", "HSE06 band edges of a bulk crystal in our DFT code (4 atoms): 8 s on 16 vCPUs (AMD EPYC).", "r²SCAN+rVV10 relaxation of a slab in our DFT code, 5 runs (32 to 72 atoms): 44 to 1,802 s each on 16 vCPUs (AMD EPYC, Intel Xeon).", "r²SCAN+rVV10 single point of a slab in our DFT code, 2 runs (72 atoms): 152 to 357 s each on 60 vCPUs (AMD EPYC, Intel Xeon).", "r²SCAN+rVV10 single point of a slab in our DFT code, 3 runs (32 to 40 atoms): 25 to 80 s each on 16 vCPUs (AMD EPYC)."]}